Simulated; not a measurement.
{"formula": "CsAgZrSe2S", "space_group": "P2_1/m", "property": "spin–orbit splittings at the band edges", "method": {"name": "r²SCAN with spin–orbit coupling", "program": "dft", "known_error": "In our tests on 11 semiconductors with no atom heavier than tellurium, r²SCAN's split-off energies were typically 5% under the measured ones (in Carrier and Wei, arXiv:cond-mat/0403409), while its gaps are usually too narrow, and its spin splittings have had only one test against measurement (Sakano et al., arXiv:1205.3005)."}, "notes": ["The bands, and so the gap, were made self-consistent with spin–orbit coupling, with no atom moved.", "The crystal has an inversion, which with time reversal keeps every level twofold, so no band's spins are split.", "Coordinates of k are in the reciprocal axes of the conventional cell.", "The remaining notes are on the crystal's structure and ground state.", "r²SCAN+rVV10 puts Cu's and Ag's filled d levels too high, so such a compound's gap is typically 0.6 to 1.1 eV too narrow, and can close."], "values": {"r²SCAN_gap_without_the_coupling_eV": 1.16, "r²SCAN_gap_with_the_coupling_eV": 1.13, "valence_top_at": "Γ", "conduction_bottom_at": "zone-boundary point k = (0, 0, 0.5)", "valence_spin_splitting_meV": 0, "valence_spin_splitting_coefficient_α_eV_Å": 0, "conduction_spin_splitting_meV": 0, "conduction_spin_splitting_coefficient_α_eV_Å": 0}, "structure": {"cell": {"a": 9.043, "b": 3.987, "c": 9.961, "beta": 112.82}, "sites": [["Cs", "2e", 0.2455, 0.25, 0.2825], ["Ag", "2e", 0.0729, 0.25, 0.6059], ["Zr", "2e", 0.6908, 0.25, 0.1592], ["Se", "2e", 0.1229, 0.25, 0.8807], ["Se", "2e", 0.5239, 0.25, 0.8589], ["S", "2e", 0.7622, 0.25, 0.428]], "relaxed_in": "r²SCAN+rVV10", "starting_structure": "a calculated one from the Open Quantum Materials Database"}, "ground_state": {"method": "r²SCAN+rVV10", "program": "dft", "energy_above_hull_meV_per_atom": 18, "magnetic_order": "none"}, "notes_on_the_results": {"notes": ["Without the coupling, neither edge is a threefold level that lies clear of the other bands, so no split-off energy is given."]}, "run_times": {"this_property": ["r²SCAN single point, 2 runs (12 atoms): 14 s (32 k-points) and 27 s (120 k-points) on 4 vCPUs (Intel Xeon).", "r²SCAN single point with band energies (12 atoms, 32 k-points, bands at 86 k-points): 24 s on 16 vCPUs (Intel Xeon).", "r²SCAN single point with band energies, 2 runs (12 atoms, 32 k-points): 19 s (bands at 21 k-points) and 35 s (bands at 30 k-points) on 4 vCPUs (Intel Xeon).", "r²SCAN+SOC single point with band energies (12 atoms, 32 k-points, with a search for the band edges over many further k-points): 16 s on 16 vCPUs (Intel Xeon).", "Together these used 17 vCPU-minutes."]}}